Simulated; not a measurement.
{"material": "an amorphous solid of 62.5% Si₃N₄, 37.5% AlN by moles", "nominal_atomic_percent": {"Al": 7.32, "N": 56.1, "Si": 36.59}, "how_its_cells_were_made": "The learned potential PET-MAD-S 1.6 cooled 6 melts of about 98 atoms (starting temperature 3700 to 4100 K) at 80 to 91 K/ps, with its pressure corrected to DFT's, to 45% of their starting temperature, and then to 300 K in a few ps. VASP, in r²SCAN+rVV10 without spin, then relaxed each glass's atoms and volume at 0 K. Springs kept the hot anions from pairing. So fast a quench leaves more disorder than a real glass has, and the composition may really crystallise or unmix.", "cell": "Number 1 of 6. One cell's values scatter about the glass's.", "atoms_in_the_cell": {"Al": 7, "N": 55, "Si": 36}, "structure": {"method": "A learned potential's quench, last relaxed in r²SCAN+rVV10 by our DFT code.", "cubic_cell_side_angstrom": 10.241, "positions_angstrom": {"Al": [[3.27, 9.52, 4.76], [9.28, 2.82, 4.56], [9.17, 6.11, 8.27], [1.78, 6.02, 6.36], [7.21, 2.03, 2.17], [5.06, 9.83, 9.16], [4.34, 4.3, 6.69]], "N": [[4.92, 4.07, 1.76], [3.15, 2.77, 3.6], [5.97, 5.6, 9.67], [5.98, 5.48, 6.61], [4.1, 0.91, 8.46], [5.49, 3.17, 5.67], [7.57, 7.08, 7.68], [4.35, 8.13, 9.21], [5.38, 9.95, 0.72], [0.86, 1.4, 2.02], [0.82, 6.49, 4.49], [2.37, 1.76, 6.94], [10.03, 9.18, 0.82], [5.75, 8.14, 5.12], [5.8, 1.82, 3.28], [3.7, 3.83, 8.43], [6.84, 9.17, 2.83], [3.17, 9.01, 6.69], [0.18, 3.28, 7.61], [3.63, 1.47, 1.54], [9.53, 6.65, 9.95], [1.45, 8.55, 8.83], [5.44, 6.77, 2.2], [8.35, 7.74, 5.04], [4.01, 9.11, 3.11], [1.28, 4.82, 9.63], [0.17, 5.0, 1.98], [1.79, 2.1, 9.66], [6.93, 5.63, 4.29], [7.49, 8.49, 10.17], [7.14, 0.61, 5.67], [4.62, 0.45, 5.58], [0.94, 3.06, 4.63], [0.47, 8.87, 5.88], [7.61, 4.86, 1.52], [9.5, 9.81, 3.48], [2.84, 4.7, 5.77], [8.24, 3.62, 5.82], [3.56, 5.92, 0.35], [8.11, 4.63, 8.35], [8.99, 9.44, 7.8], [2.49, 9.75, 0.76], [8.68, 2.81, 2.9], [1.37, 7.12, 1.36], [8.16, 0.72, 1.11], [9.44, 3.08, 0.14], [2.72, 5.37, 3.06], [6.27, 9.5, 7.78], [9.81, 1.25, 5.84], [2.86, 6.36, 7.84], [8.17, 1.82, 8.18], [0.09, 6.77, 7.03], [8.47, 7.27, 2.33], [1.82, 0.37, 4.39], [6.7, 2.65, 0.37]], "Si": [[4.45, 2.58, 2.52], [3.95, 10.01, 1.63], [5.96, 9.62, 6.1], [6.76, 5.63, 8.16], [8.42, 0.65, 6.92], [0.92, 2.35, 6.35], [6.87, 6.88, 5.61], [8.31, 8.55, 3.51], [5.45, 8.26, 3.32], [8.89, 7.83, 0.72], [6.26, 4.26, 0.62], [3.48, 0.45, 6.95], [9.11, 3.94, 1.7], [3.08, 2.26, 8.51], [4.88, 6.86, 10.15], [0.25, 8.57, 7.57], [9.98, 7.37, 5.42], [5.8, 1.65, 5.0], [4.02, 5.5, 1.96], [0.58, 3.28, 9.36], [7.19, 6.07, 2.61], [2.1, 1.2, 0.82], [6.71, 4.32, 5.44], [2.46, 4.14, 4.29], [1.34, 8.59, 0.38], [1.2, 6.17, 2.84], [6.93, 9.63, 1.14], [1.74, 1.81, 3.51], [8.12, 2.03, 9.93], [7.57, 8.63, 8.41], [0.26, 10.16, 4.86], [9.76, 0.26, 1.88], [3.01, 8.02, 8.12], [2.89, 5.2, 9.12], [8.67, 3.36, 7.45], [0.54, 5.86, 0.51]]}}, "density": {"method": "The volume that VASP's r²SCAN+rVV10 gave after the learned potential's quench.", "known_error": "It was 4% from the measured density (root mean square) in 45 oxide glasses and dense films.", "g_per_cm3": 3.05}, "thermal_conductivity": {"method": "Calculated by the harmonic theory of Allen and Feldman, in r²SCAN+rVV10 without spin, by our plane-wave PAW DFT code. That relaxed the cell's atoms again at its volume, to 0.003 eV/Å, and found its force constants by perturbation theory, at 500 eV and Γ. They were interpolated to 4×4×4 wavevectors, with the long-ranged forces of the Born charges. A mode's diffusivity sums its couplings to the others by the heat flux, and we gave that sum's delta function a Gaussian's standard deviation of 1.9 meV, which is four spacings of the lower half of the modes. The modes have Bose–Einstein statistics, and the structure is frozen at every temperature. Anharmonicity, the long free paths of sound waves, any electrons' heat and a film's interfaces are left out.", "known_error": "It usually reads low, and it failed its check on films. For about 55 bulk oxide glasses at room temperature, it gave a median 0.8 of the measured value, and 0.65 to 1.1 for eight in ten. About a quarter of those were measured as diffusivities, which we multiplied by our own heat capacities. For 19 oxide and nitride films the median was 0.8 too, but that range was 0.5 to 1.6, and it predicted the changes between one laboratory's films no better than assuming none. In–Zn and In–Ga–Zn oxides read 0.45 to 0.75, and no oxide of Hf or Zr could be checked. Other temperatures are nearly unchecked, and the cold values can be much lower still, as Si₃N₄'s was at 100 K.", "cautions": ["Some of these results are doubtful; see the notes after them."], "at_300_k_w_per_m_k": 1.52, "along_x_y_and_z_at_300_k_w_per_m_k": [1.53, 1.42, 1.6], "by_temperature_w_per_m_k": {"100 K": 0.524, "150 K": 0.878, "200 K": 1.16, "250 K": 1.36, "300 K": 1.52, "400 K": 1.73, "500 K": 1.85, "600 K": 1.93}, "notes_on_the_results": {"cautions": ["In this cell, halving or doubling the Gaussian changes the value at 100 K by 17%."]}}, "dielectric_response": {"method": "Perturbation theory in r²SCAN+rVV10 by our DFT code, on a shifted 2×2×2 mesh, with the ions' part from the harmonic modes at Γ. One soft mode can dominate that part in a cell.", "known_error": "These weren't themselves checked against measurements. In 356 oxide cells both constants were a median 2% above those of a method in VASP, whose static constant erred by about 25% against measured oxides. That one was 1.6 to 1.8 times too high for five of nine films with much La or Zr, and only 0.4 to 0.6 of the four highest measured constants, those of Nb₂O₅, SrTa₂O₆, LaLuO₃ and a bismuth borate.", "electronic_dielectric_constant": 4.17, "static_dielectric_constant": 9.14, "mean_born_charges_e": {"Al": 2.81, "N": -2.5, "Si": 3.27}}, "run_times": ["r²SCAN+rVV10 relaxation, perturbation theory with a field and Allen–Feldman sums in our DFT code (98 atoms): 260 s on 16 vCPUs (AMD EPYC)."]}